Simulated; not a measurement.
{"formula": "Cs3LaBi2S6", "space_group": "C2/m", "property": "orbital make-up of the electronic states", "method": {"name": "r²SCAN+rVV10, with Löwdin's projections of the states", "program": "our DFT code", "known_error": "In our tests on 61 crystals, our DFT code and VASP agreed within 0.05 eV on a centre and 1 point on a share nine times in ten, but another choice of orbitals often changes a share by 10 to 60% of itself, and typically moves a centre by 0.1 eV, or by 0.3 for an early metal's d and 0.7 for a metal's p."}, "notes": ["Our DFT code projects the states on free atoms' orbitals, made orthogonal by Löwdin's method, and our own script averages over energy, so counts and shares are approximate.", "A shell's centre is the mean energy of the middle 80% of its filled states, over all its element's atoms, and its marks are the means around their 10% and 90% points. Its count includes its share of the bonds, so a formally empty shell has one too.", "Energies are from the valence-band top, and states are counted down to −12 eV, or −17 for Cs 5p, La 5d, Bi 6s, Bi 6p and S 3p. A shell may have gaps between its marks, so its centre is a mean and needn't be a level. Weight in a distant band can pull a mark far out, and the centre too.", "The shares of the highest filled and the lowest empty state are means over any states that are degenerate with them. Those within 0.3 eV can differ, since a flatter band nearby can outweigh that state.", "The rest of the states lies in shells that aren't named, such as most elements' outer s, or in no orbital, as between the atoms. Most metals' empty p shells aren't projected on, so their neighbours' counts and shares take in part of that weight.", "The empty d shell of Cs isn't projected on, so the other atoms' shares take in part of that weight.", "The d shell of La is wide enough to take in part of the neighbours' states, so its weight in the filled states can be too high.", "The f shell of La is empty in the free atom, so its count is mixed in from other states, and its weight in the filled states depends much on the projection.", "r²SCAN puts the empty f levels of La too low, so their share of the lowest empty states can be too high.", "These states are calculated without spin–orbit coupling, which would split Bi 6p and Cs 5p.", "The remaining notes are on the crystal's structure and ground state.", "Without spin–orbit coupling, the gap in r²SCAN+rVV10 of a compound of Pb, Bi or Po can be far wider than the real one, as it is in PbTe and Bi₂Te₃.", "With spin–orbit coupling a gap in r²SCAN+rVV10 is usually too narrow, so it needn't be nearer the real one than the gap without."], "values": {"filled_shells": {"Cs 5p": {"electrons_per_atom": 6.0, "centre_eV": -8.1, "lower_mark_eV": -8.6, "upper_mark_eV": -7.8}, "La 5d": {"electrons_per_atom": 1.7, "centre_eV": null, "lower_mark_eV": null, "upper_mark_eV": -0.6}, "La 4f": {"electrons_per_atom": 0.2, "centre_eV": -0.94, "lower_mark_eV": -4.5, "upper_mark_eV": -0.3}, "Bi 6s": {"electrons_per_atom": 2.0, "centre_eV": -9.47, "lower_mark_eV": -12.6, "upper_mark_eV": -2.4}, "Bi 6p": {"electrons_per_atom": 2.1, "centre_eV": null, "lower_mark_eV": null, "upper_mark_eV": -2.1}, "S 3p": {"electrons_per_atom": 4.9, "centre_eV": -1.48, "lower_mark_eV": -3.6, "upper_mark_eV": -0.5}}, "shares_within_0.3_eV_of_the_valence_band_top_percent": {"S 3p": 80, "Bi 6s": 12, "La 5d": 3, "La 4f": 1, "the rest": 3}, "shares_within_0.3_eV_of_the_conduction_band_bottom_percent": {"Bi 6p": 56, "S 3p": 20, "La 4f": 3, "La 5d": 1, "the rest": 19}, "shares_of_the_highest_filled_state_percent": {"S 3p": 82, "Bi 6s": 13, "La 4f": 1, "the rest": 4}, "shares_of_the_lowest_empty_state_percent": {"Bi 6p": 54, "S 3p": 20, "La 4f": 2, "the rest": 24}}, "structure": {"cell": {"a": 7.289, "b": 12.623, "c": 8.4, "beta": 106.81}, "sites": [["Cs", "2a", 0, 0, 0], ["Cs", "4g", 0, 0.3333, 0], ["La", "2d", 0, 0.5, 0.5], ["Bi", "4h", 0, 0.1666, 0.5], ["S", "4i", 0.2251, 0, 0.6907], ["S", "8j", 0.2329, 0.3308, 0.691]], "relaxed_in": "r²SCAN+rVV10", "starting_structure": "a calculated one from the Alexandria database"}, "ground_state": {"method": "r²SCAN+rVV10", "program": "our DFT code", "energy_above_hull_meV_per_atom": 0, "magnetic_order": "none"}, "notes_on_the_results": {"notes": ["Part of La 5d lies far down, among the s bands, which pull its lower mark down to −11.6 eV, and can pull its centre too, which comes out at −3.06 eV, so neither is given as a value.", "Part of Bi 6p lies far down, among the s bands, which pull its lower mark down to −11.2 eV, and can pull its centre too, which comes out at −3.67 eV, so neither is given as a value.", "The highest energy at which Cs 5p holds most of the states is −7.48 eV, and the next band begins 3.90 eV above that."]}, "run_times": {"this_property": ["Our DFT code, r²SCAN+rVV10 single point with density of states (12 atoms, 48 k-points, 567-point k-mesh for the density of states): 53 s on 16 vCPUs (Intel Xeon)."]}}